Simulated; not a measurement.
{"formula": "Tb5Sb3", "space_group": "P6_3/mcm", "property": "Mössbauer parameters", "of": {"nucleus": "121Sb"}, "method": {"name": "r²SCAN+rVV10", "program": "our DFT code", "known_error": "In our tests its isomer shifts missed 16 measured ones by 0.5 mm/s on average, and its quadrupole couplings missed 83 measured ones of various elements, three of them Sb's, by 10% in the median."}, "notes": ["The parameters are for atoms at rest. Velocities are for the γ ray of 37.13 keV. The coupling is eQVzz, for the ground level's tabulated quadrupole moment Q of −543 mb (Stone, IAEA, INDC(NDS)-0833, 2021).", "The hyperfine field rests on the calculated magnetic order, leaves out its orbital and dipolar parts, and isn't given as a value. At Sb in Pd₂MnSb it was 15% too large (Phys. Rev. C 13, OSTI 7362589).", "The isomer shift is against InSb, from the density at the nucleus by a straight line that is fitted to the measured shifts of 16 sites. In our tests that line put InSb itself at +0.47 mm/s, and not at zero. How well it ranks similar crystals hasn't been tested. Any hyperfine field from the 4f moments of Tb is left out.", "Spin–orbit coupling is left out, which can move the gradients at and beside Sb. In our tests it moved some heavy elements' by next to nothing, and Bi's in Bi₂Se₃ by over half.", "The gradients are those of the magnetic state, whose order, uneven filling of the orbitals or slight distortion can give a site a gradient or an asymmetry that the structure's symmetry forbids.", "The remaining notes are on the crystal's structure and ground state.", "Tb is calculated as trivalent, with its 4f electrons held in the core, so their moment and levels are left out. Its PAW file is pslibrary's, regenerated with an added f projector that was set by agreement with VASP.", "The ground state's values with spin–orbit coupling are our DFT code's without it, plus the changes that VASP finds in r²SCAN, since our DFT code can't add it with our PAW files that hold 4f electrons in the core."], "caution": "The crystal's structure or ground state is in some doubt; see the notes after the results.", "structure": {"cell": {"a": 8.967, "c": 6.272}, "sites": [["Tb", "4d", "1/3", "2/3", 0], ["Tb", "6g", 0.2483, 0, 0.25], ["Sb", "6g", 0.6128, 0, 0.25]], "relaxed_in": "r²SCAN+rVV10", "starting_structure": "a calculated one from the Materials Project"}, "values": {"sites": {"Sb": {"isomer_shift_mm_per_s": 1.64, "quadrupole_coupling_mm_per_s": -2.93, "Vzz_1e21_V_per_m2": 6.69, "asymmetry": 0.28, "Vzz_axis": "along c", "contact_hyperfine_field_T": null}}}, "ground_state": {"method": "r²SCAN+rVV10", "program": "our DFT code", "energy_above_hull_meV_per_atom": 0, "magnetic_order_without_4f_moments": "antiferromagnetic", "kind_of_order_is_decided_in_this_method": false}, "notes_on_the_results": {"notes": ["At Sb the calculation gives a contact hyperfine field of zero.", "By Löwdin's projections, Sb's valence shell holds 1.47 s and 3.78 p electrons, of which the p orbital along the axis of Vzz holds 1.24 electrons, and the two across it 1.27 each on average. These counts move charge from anions to cations, so they compare only between sites with like neighbours, and to about 0.03 electron. In our tests an imbalance of under 0.2 electron followed the gradient poorly. In a few test crystals an s electron was worth about −19 mm/s of shift, and a p electron +1.", "The remaining notes are on the crystal's structure and ground state.", "Learned potentials relaxed some other structures of this formula and put them higher, and DFT didn't calculate them, so one may still be lower.", "The magnetic order is undecided, since the lowest states are too close to rank with confidence. DFT often gives a metal weak moments, outside its 4f shells, that the real one lacks, so this one's may not be real."]}, "run_times": {"this_property": ["Our DFT code, r²SCAN+rVV10 single point with electric field gradients, 2 runs (16 atoms, spin-polarised): 99 s (288 k-points) and 2.1 min (490 k-points) on 16 vCPUs (AMD EPYC).", "Our DFT code, r²SCAN+rVV10 single point, 2 runs (16 atoms, 288 k-points, spin-polarised): 1.8 to 3.2 min each on 16 vCPUs (AMD EPYC).", "Together these used 2.3 vCPU-hours."]}}